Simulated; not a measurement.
{"material": "amorphous In₀.₆La₀.₄O₁.₅ on GaN", "family": "amorphous insulators on GaN and silicon carbide", "design": {"channel": "GaN", "host": "In", "guest": "La", "share": 0.4, "nitrogen": 0}, "what": "one periodic stack of amorphous In₀.₆La₀.₄O₁.₅ and GaN(0001), with two interfaces", "formula": "Ga120In26La18H18N120O75", "method": "Quenched from the melt with the learned potential PET-MAD, and partly relaxed in r²SCAN with the channel's inner planes held. The barriers use this stack's line-up, HSE06 edges for the channel, and dielectric-dependent PBE0 edges for the vibrating glass. The channel is two mirrored halves, whose backs are capped with hydrogen and face each other across a gap.", "check_against_measurements": {"summary": "Barriers for holes were compared with 18 photoemission values from three groups, mostly of simple oxides on GaN. A change of insulator within one group's values was 0.63 eV off, against 1.03 eV for predicting no change, but among the metal oxides alone it was hardly better than predicting no change. Barriers for electrons failed the same check (1.6 eV off, no better than no change), and oxynitrides, the interface's own dipole and the other properties are unchecked.", "properties": {"barrier for holes": {"bar": "missed, with an error in a change of 0.63 eV, where 0.5 was allowed and predicting no change gives 1.03", "least_change_taken_as_resolved": "0.65 eV"}}, "failed": {"barrier for electrons": "an error in a change of 1.63 eV, against a bar of 0.50 and 1.60 for predicting no change"}}, "known_limit": "Against 12 measured cases on GaN and SiC, ten of this method's conduction edges were within about 0.8 eV, as often high as low. MgO's was about 3 eV too low, and that of an oxide of Al and Ti 1.5 eV too high. So a change in the barrier for electrons between insulators was no better than predicting none.", "caveats": ["By our own rule, a cell is partly crystallised if its cations' strongest Bragg peak is over half a perfect crystal's. Glassy ones have 0.15 to 0.4 of it, and some lie between.", "The hybrid's gaps of these glasses can miss those of real films by about 2 eV either way. Silica's is 9.9 eV against a measured 8.9 (Afanas'ev and Stesmans, 2000), and MgO's barriers on GaN are 2.3 eV for holes and 0.1 for electrons, against a measured 1.2 and 2.8 (Supardan and colleagues, 2019)."], "quench_ps": 13.8, "partly_crystallised": false, "strongest_bragg_peak_of_the_cations": 0.337, "barriers_ev": {"electrons": -1.041, "holes": 1.454}, "r2scan_gap_at_one_k_point_ev": 1.373, "largest_force_left_ev_angstrom": 0.13, "structure_from_learned_potential": {"lattice_angstrom": [[9.567, 5.524, 0.0], [-9.567, 5.524, 0.0], [0.0, 0.0, 48.029]], "sites_fractional": [["Ga", 0.0023, 0.496, 0.5872], ["Ga", 0.1663, 0.83, 0.585], ["Ga", 0.0008, 0.9971, 0.583], ["Ga", 0.1591, 0.3229, 0.5851], ["Ga", 0.33, 0.6631, 0.5831], ["Ga", 0.3336, 0.166, 0.5848], ["Ga", 0.4969, 0.5, 0.5855], ["Ga", 0.6668, 0.834, 0.5847], ["Ga", 0.4967, 0.9966, 0.5822], ["Ga", 0.6673, 0.338, 0.584], ["Ga", 0.8332, 0.6638, 0.5855], ["Ga", 0.8324, 0.1649, 0.581], ["N", 0.1638, 0.6637, 0.5711], ["N", 0.3309, 0.9979, 0.5708], ["N", 0.168, 0.1635, 0.5704], ["N", 0.3287, 0.4938, 0.5715], ["N", 0.4993, 0.8311, 0.5705], ["N", 0.4997, 0.3354, 0.5713], ["N", 0.666, 0.6653, 0.572], ["N", 0.8323, 0.9961, 0.57], ["N", 0.6623, 0.1673, 0.5706], ["N", 0.8368, 0.4999, 0.5718], ["N", 0.9989, 0.828, 0.571], ["N", 0.9994, 0.3325, 0.5703], ["Ga", 0.1655, 0.666, 0.5306], ["Ga", 0.3322, 0.9996, 0.5302], ["Ga", 0.1671, 0.1667, 0.5302], ["Ga", 0.3327, 0.4985, 0.5307], ["Ga", 0.5002, 0.8327, 0.5299], ["Ga", 0.4999, 0.3338, 0.5305], ["Ga", 0.6668, 0.6663, 0.5309], ["Ga", 0.8332, 0.9988, 0.5297], ["Ga", 0.6659, 0.1673, 0.5299], ["Ga", 0.8348, 0.5004, 0.5309], ["Ga", 0.9998, 0.8321, 0.5305], ["Ga", 0.001, 0.3346, 0.5302], ["N", 0.0, 0.5, 0.5168], ["N", 0.1667, 0.8333, 0.5168], ["N", 0.0, 0.0, 0.5168], ["N", 0.1667, 0.3333, 0.5168], ["N", 0.3333, 0.6667, 0.5168], ["N", 0.3333, 0.1667, 0.5168], ["N", 0.5, 0.5, 0.5168], ["N", 0.6667, 0.8333, 0.5168], ["N", 0.5, 0.0, 0.5168], ["N", 0.6667, 0.3333, 0.5168], ["N", 0.8333, 0.6667, 0.5168], ["N", 0.8333, 0.1667, 0.5168], ["Ga", 0.0, 0.5, 0.476], ["Ga", 0.1667, 0.8333, 0.476], ["Ga", 0.0, 0.0, 0.476], ["Ga", 0.1667, 0.3333, 0.476], ["Ga", 0.3333, 0.6667, 0.476], ["Ga", 0.3333, 0.1667, 0.476], ["Ga", 0.5, 0.5, 0.476], ["Ga", 0.6667, 0.8333, 0.476], ["Ga", 0.5, 0.0, 0.476], ["Ga", 0.6667, 0.3333, 0.476], ["Ga", 0.8333, 0.6667, 0.476], ["Ga", 0.8333, 0.1667, 0.476], ["N", 0.1667, 0.6667, 0.4627], ["N", 0.3333, 1.0, 0.4627], ["N", 0.1667, 0.1667, 0.4627], ["N", 0.3333, 0.5, 0.4627], ["N", 0.5, 0.8333, 0.4627], ["N", 0.5, 0.3333, 0.4627], ["N", 0.6667, 0.6667, 0.4627], ["N", 0.8333, 1.0, 0.4627], ["N", 0.6667, 0.1667, 0.4627], ["N", 0.8333, 0.5, 0.4627], ["N", 0.0, 0.8333, 0.4627], ["N", 1.0, 0.3333, 0.4627], ["Ga", 0.1667, 0.6667, 0.422], ["Ga", 0.3333, 1.0, 0.422], ["Ga", 0.1667, 0.1667, 0.422], ["Ga", 0.3333, 0.5, 0.422], ["Ga", 0.5, 0.8333, 0.422], ["Ga", 0.5, 0.3333, 0.422], ["Ga", 0.6667, 0.6667, 0.422], ["Ga", 0.8333, 1.0, 0.422], ["Ga", 0.6667, 0.1667, 0.422], ["Ga", 0.8333, 0.5, 0.422], ["Ga", 0.0, 0.8333, 0.422], ["Ga", 1.0, 0.3333, 0.422], ["N", 0.0, 0.5, 0.4086], ["N", 0.1667, 0.8333, 0.4086], ["N", 0.0, 0.0, 0.4086], ["N", 0.1667, 0.3333, 0.4086], ["N", 0.3333, 0.6667, 0.4086], ["N", 0.3333, 0.1667, 0.4086], ["N", 0.5, 0.5, 0.4086], ["N", 0.6667, 0.8333, 0.4086], ["N", 0.5, 0.0, 0.4086], ["N", 0.6667, 0.3333, 0.4086], ["N", 0.8333, 0.6667, 0.4086], ["N", 0.8333, 0.1667, 0.4086], ["Ga", 0.0, 0.5, 0.3679], ["Ga", 0.1667, 0.8333, 0.3679], ["Ga", 0.0, 0.0, 0.3679], ["Ga", 0.1667, 0.3333, 0.3679], ["Ga", 0.3333, 0.6667, 0.3679], ["Ga", 0.3333, 0.1667, 0.3679], ["Ga", 0.5, 0.5, 0.3679], ["Ga", 0.6667, 0.8333, 0.3679], ["Ga", 0.5, 0.0, 0.3679], ["Ga", 0.6667, 0.3333, 0.3679], ["Ga", 0.8333, 0.6667, 0.3679], ["Ga", 0.8333, 0.1667, 0.3679], ["N", 0.1667, 0.6667, 0.3546], ["N", 0.3333, 1.0, 0.3546], ["N", 0.1667, 0.1667, 0.3546], ["N", 0.3333, 0.5, 0.3546], ["N", 0.5, 0.8333, 0.3546], ["N", 0.5, 0.3333, 0.3546], ["N", 0.6667, 0.6667, 0.3546], ["N", 0.8333, 1.0, 0.3546], ["N", 0.6667, 0.1667, 0.3546], ["N", 0.8333, 0.5, 0.3546], ["N", 0.0, 0.8333, 0.3546], ["N", 1.0, 0.3333, 0.3546], ["H", 0.3333, 1.0, 0.3333], ["H", 0.1667, 0.1667, 0.3333], ["H", 0.3333, 0.5, 0.3333], ["H", 0.5, 0.8333, 0.3333], ["H", 0.6667, 0.6667, 0.3333], ["H", 0.6667, 0.1667, 0.3333], ["H", 0.8333, 0.5, 0.3333], ["H", 0.0, 0.8333, 0.3333], ["H", 1.0, 0.3333, 0.3333], ["Ga", 0.0082, 0.4999, 0.0024], ["Ga", 0.1661, 0.8317, 0.9995], ["Ga", 0.9964, 0.9949, 0.9997], ["Ga", 0.1626, 0.326, 0.999], ["Ga", 0.3327, 0.6615, 0.9982], ["Ga", 0.3343, 0.1644, 0.0], ["Ga", 0.5016, 0.4999, 0.9988], ["Ga", 0.6695, 0.8301, 0.9989], ["Ga", 0.5018, 0.9953, 0.0025], ["Ga", 0.6586, 0.3269, 0.002], ["Ga", 0.836, 0.6572, 0.9988], ["Ga", 0.8282, 0.1705, 0.0006], ["N", 0.1728, 0.6701, 0.0136], ["N", 0.3334, 0.9974, 0.0134], ["N", 0.1651, 0.1608, 0.0127], ["N", 0.3301, 0.4943, 0.0121], ["N", 0.5002, 0.8254, 0.0131], ["N", 0.4956, 0.3326, 0.0138], ["N", 0.6711, 0.6641, 0.0127], ["N", 0.8326, 0.0016, 0.0123], ["N", 0.6637, 0.1648, 0.0154], ["N", 0.8333, 0.4919, 0.0138], ["N", 0.9972, 0.8292, 0.0128], ["N", 0.0014, 0.3294, 0.0143], ["Ga", 0.1686, 0.668, 0.0541], ["Ga", 0.333, 0.9997, 0.054], ["Ga", 0.1665, 0.1661, 0.0536], ["Ga", 0.3329, 0.4993, 0.0532], ["Ga", 0.4999, 0.8313, 0.0538], ["Ga", 0.4991, 0.3336, 0.0542], ["Ga", 0.6675, 0.6663, 0.0534], ["Ga", 0.8331, 0.0001, 0.0535], ["Ga", 0.6669, 0.1668, 0.0551], ["Ga", 0.8333, 0.4994, 0.0542], ["Ga", 0.9994, 0.8326, 0.0536], ["Ga", 0.0005, 0.3325, 0.0544], ["N", 0.0, 0.5, 0.0674], ["N", 0.1667, 0.8333, 0.0674], ["N", 0.0, 0.0, 0.0674], ["N", 0.1667, 0.3333, 0.0674], ["N", 0.3333, 0.6667, 0.0674], ["N", 0.3333, 0.1667, 0.0674], ["N", 0.5, 0.5, 0.0674], ["N", 0.6667, 0.8333, 0.0674], ["N", 0.5, 0.0, 0.0674], ["N", 0.6667, 0.3333, 0.0674], ["N", 0.8333, 0.6667, 0.0674], ["N", 0.8333, 0.1667, 0.0674], ["Ga", 0.0, 0.5, 0.1081], ["Ga", 0.1667, 0.8333, 0.1081], ["Ga", 0.0, 0.0, 0.1081], ["Ga", 0.1667, 0.3333, 0.1081], ["Ga", 0.3333, 0.6667, 0.1081], ["Ga", 0.3333, 0.1667, 0.1081], ["Ga", 0.5, 0.5, 0.1081], ["Ga", 0.6667, 0.8333, 0.1081], ["Ga", 0.5, 0.0, 0.1081], ["Ga", 0.6667, 0.3333, 0.1081], ["Ga", 0.8333, 0.6667, 0.1081], ["Ga", 0.8333, 0.1667, 0.1081], ["N", 0.1667, 0.6667, 0.1215], ["N", 0.3333, 1.0, 0.1215], ["N", 0.1667, 0.1667, 0.1215], ["N", 0.3333, 0.5, 0.1215], ["N", 0.5, 0.8333, 0.1215], ["N", 0.5, 0.3333, 0.1215], ["N", 0.6667, 0.6667, 0.1215], ["N", 0.8333, 1.0, 0.1215], ["N", 0.6667, 0.1667, 0.1215], ["N", 0.8333, 0.5, 0.1215], ["N", 0.0, 0.8333, 0.1215], ["N", 1.0, 0.3333, 0.1215], ["Ga", 0.1667, 0.6667, 0.1622], ["Ga", 0.3333, 1.0, 0.1622], ["Ga", 0.1667, 0.1667, 0.1622], ["Ga", 0.3333, 0.5, 0.1622], ["Ga", 0.5, 0.8333, 0.1622], ["Ga", 0.5, 0.3333, 0.1622], ["Ga", 0.6667, 0.6667, 0.1622], ["Ga", 0.8333, 1.0, 0.1622], ["Ga", 0.6667, 0.1667, 0.1622], ["Ga", 0.8333, 0.5, 0.1622], ["Ga", 0.0, 0.8333, 0.1622], ["Ga", 1.0, 0.3333, 0.1622], ["N", 0.0, 0.5, 0.1756], ["N", 0.1667, 0.8333, 0.1756], ["N", 0.0, 0.0, 0.1756], ["N", 0.1667, 0.3333, 0.1756], ["N", 0.3333, 0.6667, 0.1756], ["N", 0.3333, 0.1667, 0.1756], ["N", 0.5, 0.5, 0.1756], ["N", 0.6667, 0.8333, 0.1756], ["N", 0.5, 0.0, 0.1756], ["N", 0.6667, 0.3333, 0.1756], ["N", 0.8333, 0.6667, 0.1756], ["N", 0.8333, 0.1667, 0.1756], ["Ga", 0.0, 0.5, 0.2163], ["Ga", 0.1667, 0.8333, 0.2163], ["Ga", 0.0, 0.0, 0.2163], ["Ga", 0.1667, 0.3333, 0.2163], ["Ga", 0.3333, 0.6667, 0.2163], ["Ga", 0.3333, 0.1667, 0.2163], ["Ga", 0.5, 0.5, 0.2163], ["Ga", 0.6667, 0.8333, 0.2163], ["Ga", 0.5, 0.0, 0.2163], ["Ga", 0.6667, 0.3333, 0.2163], ["Ga", 0.8333, 0.6667, 0.2163], ["Ga", 0.8333, 0.1667, 0.2163], ["N", 0.1667, 0.6667, 0.2296], ["N", 0.3333, 1.0, 0.2296], ["N", 0.1667, 0.1667, 0.2296], ["N", 0.3333, 0.5, 0.2296], ["N", 0.5, 0.8333, 0.2296], ["N", 0.5, 0.3333, 0.2296], ["N", 0.6667, 0.6667, 0.2296], ["N", 0.8333, 1.0, 0.2296], ["N", 0.6667, 0.1667, 0.2296], ["N", 0.8333, 0.5, 0.2296], ["N", 0.0, 0.8333, 0.2296], ["N", 1.0, 0.3333, 0.2296], ["H", 0.3333, 1.0, 0.2509], ["H", 0.1667, 0.1667, 0.2509], ["H", 0.3333, 0.5, 0.2509], ["H", 0.5, 0.8333, 0.2509], ["H", 0.6667, 0.6667, 0.2509], ["H", 0.6667, 0.1667, 0.2509], ["H", 0.8333, 0.5, 0.2509], ["H", 0.0, 0.8333, 0.2509], ["H", 1.0, 0.3333, 0.2509], ["O", 0.1718, 0.8381, 0.6236], ["O", 0.897, 0.8731, 0.7812], ["O", 0.3373, 0.4274, 0.8494], ["O", 0.3922, 0.8713, 0.6775], ["O", 0.2434, 0.3295, 0.7394], ["O", 0.7252, 0.5697, 0.7766], ["O", 0.0863, 0.2637, 0.6839], ["O", 0.829, 0.2082, 0.9627], ["O", 0.5848, 0.7779, 0.904], ["La", 0.787, 0.2659, 0.8819], ["In", 0.7817, 0.4598, 0.8232], ["O", 0.9985, 0.9895, 0.6207], ["La", 0.3439, 0.7276, 0.7845], ["O", 0.3358, 0.6562, 0.9588], ["O", 0.0461, 0.1837, 0.8073], ["In", 0.9537, 0.3142, 0.8009], ["O", 0.1076, 0.5433, 0.6867], ["In", 0.1615, 0.9998, 0.9405], ["In", 0.3329, 0.002, 0.6473], ["O", 0.6749, 0.3501, 0.6236], ["O", 0.3256, 0.6576, 0.6211], ["O", 0.8329, 0.3846, 0.7154], ["In", 0.7867, 0.4668, 0.7486], ["La", 0.1825, 0.5566, 0.8539], ["In", 0.2827, 0.9955, 0.8123], ["O", 0.1556, 0.8344, 0.9612], ["O", 0.9667, 0.6821, 0.7417], ["O", 0.6153, 0.7142, 0.7328], ["O", 0.9715, 0.7062, 0.6811], ["In", 0.7696, 0.9321, 0.8854], ["O", 0.373, 0.8883, 0.9219], ["In", 0.5, 0.8092, 0.7114], ["O", 0.6136, 0.419, 0.8465], ["La", 0.8841, 0.4919, 0.6604], ["In", 0.1869, 0.1439, 0.6961], ["O", 0.5162, 0.1767, 0.6693], ["O", 0.8789, 0.4514, 0.7863], ["O", 0.4567, 0.0095, 0.7815], ["In", 0.6648, 0.7207, 0.7763], ["O", 0.9889, 0.9937, 0.9596], ["O", 0.8903, 0.6778, 0.8279], ["O", 0.894, 0.13, 0.9026], ["In", 0.6626, 0.1689, 0.6386], ["O", 0.81, 0.1455, 0.6183], ["O", 0.6776, 0.8275, 0.9605], ["La", 0.047, 0.3709, 0.7195], ["O", 0.5157, 0.4833, 0.899], ["O", 0.3377, 0.1578, 0.9611], ["O", 0.4105, 0.0884, 0.8451], ["In", 0.8352, 0.415, 0.9495], ["O", 0.2899, 0.1527, 0.7864], ["In", 0.6168, 0.9514, 0.8265], ["O", 0.2375, 0.0355, 0.729], ["O", 0.9058, 0.2087, 0.7587], ["La", 0.4752, 0.4649, 0.7151], ["O", 0.8409, 0.619, 0.9612], ["La", 0.1435, 0.6653, 0.9279], ["La", 0.1764, 0.777, 0.7061], ["In", 0.9408, 0.9783, 0.8202], ["O", 0.3547, 0.328, 0.6795], ["O", 0.17, 0.9768, 0.6731], ["O", 0.7395, 0.1503, 0.8084], ["O", 0.7879, 0.2064, 0.6735], ["La", 0.0753, 0.1037, 0.7583], ["O", 0.4853, 0.5967, 0.7996], ["In", 0.4073, 0.1226, 0.7543], ["O", 0.8988, 0.4605, 0.9093], ["O", 0.1481, 0.7375, 0.8753], ["O", 0.508, 0.5157, 0.9608], ["O", 0.2456, 0.0724, 0.9028], ["In", 0.477, 0.8101, 0.6443], ["O", 0.5362, 0.0047, 0.9652], ["In", 0.6858, 0.0747, 0.7671], ["O", 0.9829, 0.0173, 0.7162], ["La", 0.4074, 0.2539, 0.8749], ["O", 0.5927, 0.0223, 0.7274], ["O", 0.3198, 0.7134, 0.7357], ["O", 0.149, 0.3018, 0.96], ["La", 0.4055, 0.929, 0.8768], ["O", 0.832, 0.6591, 0.6248], ["In", 0.9639, 0.7155, 0.7853], ["O", 0.1294, 0.2914, 0.6226], ["In", 0.4913, 0.1304, 0.9409], ["O", 0.4096, 0.7808, 0.8368], ["In", 0.6659, 0.672, 0.6476], ["O", 0.5602, 0.1894, 0.9006], ["O", 0.013, 0.4877, 0.6252], ["In", 0.0032, 0.791, 0.8634], ["O", 0.9247, 0.4, 0.8425], ["La", 0.3059, 0.3736, 0.803], ["O", 0.492, 0.9883, 0.6222], ["O", 0.2318, 0.5482, 0.8993], ["In", 0.4975, 0.3423, 0.6479], ["In", 0.6456, 0.2016, 0.7035], ["O", 0.7533, 0.8744, 0.8411], ["O", 0.4958, 0.5041, 0.6249], ["In", 0.0025, 0.8368, 0.6445], ["La", 0.9258, 0.0983, 0.6515], ["O", 0.6531, 0.0259, 0.8676], ["O", 0.8307, 0.8512, 0.6677], ["O", 0.6139, 0.8764, 0.7848], ["O", 0.5004, 0.6851, 0.6773], ["La", 0.5655, 0.605, 0.8566], ["O", 0.8549, 0.7924, 0.8899], ["O", 0.1725, 0.4873, 0.803], ["O", 0.6492, 0.5167, 0.6782], ["O", 0.3596, 0.1714, 0.6227], ["O", 0.1049, 0.9707, 0.8383], ["In", 0.5115, 0.8348, 0.9412], ["La", 0.7014, 0.6563, 0.9319], ["La", 0.2209, 0.4694, 0.6511], ["O", 0.1736, 0.7956, 0.7957], ["O", 0.6531, 0.8291, 0.6237], ["O", 0.0343, 0.5091, 0.9647], ["La", 0.8481, 0.7828, 0.7107], ["In", 0.9562, 0.1516, 0.9435], ["O", 0.5654, 0.3024, 0.7347], ["La", 0.3284, 0.4585, 0.9308], ["O", 0.6362, 0.3145, 0.9633]]}, "structure_after_r2scan": {"lattice_angstrom": [[9.567, 5.524, 0.0], [-9.567, 5.524, 0.0], [0.0, 0.0, 48.029]], "sites_fractional": [["Ga", 0.0017, 0.4983, 0.587], ["Ga", 0.1665, 0.8324, 0.5852], ["Ga", 0.0014, 0.9988, 0.5819], ["Ga", 0.1594, 0.3258, 0.5841], ["Ga", 0.3299, 0.6653, 0.583], ["Ga", 0.3333, 0.1681, 0.5846], ["Ga", 0.4972, 0.5032, 0.585], ["Ga", 0.6664, 0.8365, 0.5848], ["Ga", 0.4963, 0.9992, 0.5826], ["Ga", 0.6667, 0.3397, 0.584], ["Ga", 0.8333, 0.6663, 0.5854], ["Ga", 0.8311, 0.1683, 0.5809], ["N", 0.1637, 0.666, 0.5712], ["N", 0.3308, 0.9998, 0.5709], ["N", 0.1684, 0.1657, 0.57], ["N", 0.329, 0.4968, 0.5711], ["N", 0.4993, 0.8339, 0.5707], ["N", 0.4996, 0.3376, 0.5713], ["N", 0.6668, 0.6688, 0.5719], ["N", 0.8322, 0.9995, 0.5701], ["N", 0.661, 0.1691, 0.5705], ["N", 0.836, 0.5018, 0.5718], ["N", 0.9993, 0.8293, 0.5708], ["N", 0.9985, 0.3349, 0.57], ["Ga", 0.1654, 0.6663, 0.5307], ["Ga", 0.3322, 0.9998, 0.5303], ["Ga", 0.1675, 0.1671, 0.5299], ["Ga", 0.3327, 0.4991, 0.5305], ["Ga", 0.5002, 0.8332, 0.53], ["Ga", 0.4999, 0.334, 0.5305], ["Ga", 0.667, 0.6669, 0.5308], ["Ga", 0.8329, 0.9993, 0.5298], ["Ga", 0.6655, 0.1674, 0.5298], ["Ga", 0.8347, 0.5007, 0.5309], ["Ga", 1.0, 0.832, 0.5303], ["Ga", 0.0007, 0.3349, 0.53], ["N", 0.0, 0.5, 0.5168], ["N", 0.1667, 0.8333, 0.5168], ["N", 0.0, 0.0, 0.5168], ["N", 0.1667, 0.3333, 0.5168], ["N", 0.3333, 0.6667, 0.5168], ["N", 0.3333, 0.1667, 0.5168], ["N", 0.5, 0.5, 0.5168], ["N", 0.6667, 0.8333, 0.5168], ["N", 0.5, 0.0, 0.5168], ["N", 0.6667, 0.3333, 0.5168], ["N", 0.8333, 0.6667, 0.5168], ["N", 0.8333, 0.1667, 0.5168], ["Ga", 0.0, 0.5, 0.476], ["Ga", 0.1667, 0.8333, 0.476], ["Ga", 0.0, 0.0, 0.476], ["Ga", 0.1667, 0.3333, 0.476], ["Ga", 0.3333, 0.6667, 0.476], ["Ga", 0.3333, 0.1667, 0.476], ["Ga", 0.5, 0.5, 0.476], ["Ga", 0.6667, 0.8333, 0.476], ["Ga", 0.5, 0.0, 0.476], ["Ga", 0.6667, 0.3333, 0.476], ["Ga", 0.8333, 0.6667, 0.476], ["Ga", 0.8333, 0.1667, 0.476], ["N", 0.1667, 0.6667, 0.4627], ["N", 0.3333, 1.0, 0.4627], ["N", 0.1667, 0.1667, 0.4627], ["N", 0.3333, 0.5, 0.4627], ["N", 0.5, 0.8333, 0.4627], ["N", 0.5, 0.3333, 0.4627], ["N", 0.6667, 0.6667, 0.4627], ["N", 0.8333, 1.0, 0.4627], ["N", 0.6667, 0.1667, 0.4627], ["N", 0.8333, 0.5, 0.4627], ["N", 0.0, 0.8333, 0.4627], ["N", 1.0, 0.3333, 0.4627], ["Ga", 0.1667, 0.6667, 0.422], ["Ga", 0.3333, 1.0, 0.422], ["Ga", 0.1667, 0.1667, 0.422], ["Ga", 0.3333, 0.5, 0.422], ["Ga", 0.5, 0.8333, 0.422], ["Ga", 0.5, 0.3333, 0.422], ["Ga", 0.6667, 0.6667, 0.422], ["Ga", 0.8333, 1.0, 0.422], ["Ga", 0.6667, 0.1667, 0.422], ["Ga", 0.8333, 0.5, 0.422], ["Ga", 0.0, 0.8333, 0.422], ["Ga", 1.0, 0.3333, 0.422], ["N", 0.0, 0.5, 0.4086], ["N", 0.1667, 0.8333, 0.4086], ["N", 0.0, 0.0, 0.4086], ["N", 0.1667, 0.3333, 0.4086], ["N", 0.3333, 0.6667, 0.4086], ["N", 0.3333, 0.1667, 0.4086], ["N", 0.5, 0.5, 0.4086], ["N", 0.6667, 0.8333, 0.4086], ["N", 0.5, 0.0, 0.4086], ["N", 0.6667, 0.3333, 0.4086], ["N", 0.8333, 0.6667, 0.4086], ["N", 0.8333, 0.1667, 0.4086], ["Ga", 0.0, 0.5, 0.3679], ["Ga", 0.1667, 0.8333, 0.3679], ["Ga", 0.0, 0.0, 0.3679], ["Ga", 0.1667, 0.3333, 0.3679], ["Ga", 0.3333, 0.6667, 0.3679], ["Ga", 0.3333, 0.1667, 0.3679], ["Ga", 0.5, 0.5, 0.3679], ["Ga", 0.6667, 0.8333, 0.3679], ["Ga", 0.5, 0.0, 0.3679], ["Ga", 0.6667, 0.3333, 0.3679], ["Ga", 0.8333, 0.6667, 0.3679], ["Ga", 0.8333, 0.1667, 0.3679], ["N", 0.1667, 0.6667, 0.3546], ["N", 0.3333, 1.0, 0.3546], ["N", 0.1667, 0.1667, 0.3546], ["N", 0.3333, 0.5, 0.3546], ["N", 0.5, 0.8333, 0.3546], ["N", 0.5, 0.3333, 0.3546], ["N", 0.6667, 0.6667, 0.3546], ["N", 0.8333, 1.0, 0.3546], ["N", 0.6667, 0.1667, 0.3546], ["N", 0.8333, 0.5, 0.3546], ["N", 0.0, 0.8333, 0.3546], ["N", 1.0, 0.3333, 0.3546], ["H", 0.3333, 1.0, 0.3333], ["H", 0.1667, 0.1667, 0.3333], ["H", 0.3333, 0.5, 0.3333], ["H", 0.5, 0.8333, 0.3333], ["H", 0.6667, 0.6667, 0.3333], ["H", 0.6667, 0.1667, 0.3333], ["H", 0.8333, 0.5, 0.3333], ["H", 0.0, 0.8333, 0.3333], ["H", 1.0, 0.3333, 0.3333], ["Ga", 0.0109, 0.5029, 0.0022], ["Ga", 0.1676, 0.836, 0.9994], ["Ga", 0.9975, 0.9979, 0.9996], ["Ga", 0.1642, 0.3285, 0.9995], ["Ga", 0.3344, 0.6663, 0.9986], ["Ga", 0.336, 0.1676, 0.0001], ["Ga", 0.503, 0.5033, 0.999], ["Ga", 0.6712, 0.8336, 0.9991], ["Ga", 0.5039, 0.9989, 0.0026], ["Ga", 0.6602, 0.3299, 0.0019], ["Ga", 0.8378, 0.6595, 0.9988], ["Ga", 0.8294, 0.174, 0.0007], ["N", 0.1739, 0.6738, 0.0136], ["N", 0.3353, 0.0004, 0.0134], ["N", 0.1665, 0.163, 0.0128], ["N", 0.3316, 0.4981, 0.0121], ["N", 0.5022, 0.8289, 0.0132], ["N", 0.4975, 0.3359, 0.0138], ["N", 0.6731, 0.6673, 0.0126], ["N", 0.8342, 0.005, 0.0123], ["N", 0.6654, 0.1683, 0.0155], ["N", 0.8356, 0.4943, 0.0136], ["N", 0.9985, 0.832, 0.0127], ["N", 0.0031, 0.3324, 0.0143], ["Ga", 0.1686, 0.6685, 0.0541], ["Ga", 0.3332, 1.0, 0.054], ["Ga", 0.1666, 0.1663, 0.0537], ["Ga", 0.333, 0.4997, 0.0533], ["Ga", 0.5001, 0.8318, 0.0539], ["Ga", 0.4993, 0.3339, 0.0542], ["Ga", 0.6678, 0.6667, 0.0534], ["Ga", 0.8334, 0.0007, 0.0535], ["Ga", 0.667, 0.1673, 0.0551], ["Ga", 0.8335, 0.4995, 0.0541], ["Ga", 0.9995, 0.8329, 0.0536], ["Ga", 0.0006, 0.3329, 0.0544], ["N", 0.0, 0.5, 0.0674], ["N", 0.1667, 0.8333, 0.0674], ["N", 0.0, 0.0, 0.0674], ["N", 0.1667, 0.3333, 0.0674], ["N", 0.3333, 0.6667, 0.0674], ["N", 0.3333, 0.1667, 0.0674], ["N", 0.5, 0.5, 0.0674], ["N", 0.6667, 0.8333, 0.0674], ["N", 0.5, 0.0, 0.0674], ["N", 0.6667, 0.3333, 0.0674], ["N", 0.8333, 0.6667, 0.0674], ["N", 0.8333, 0.1667, 0.0674], ["Ga", 0.0, 0.5, 0.1081], ["Ga", 0.1667, 0.8333, 0.1081], ["Ga", 0.0, 0.0, 0.1081], ["Ga", 0.1667, 0.3333, 0.1081], ["Ga", 0.3333, 0.6667, 0.1081], ["Ga", 0.3333, 0.1667, 0.1081], ["Ga", 0.5, 0.5, 0.1081], ["Ga", 0.6667, 0.8333, 0.1081], ["Ga", 0.5, 0.0, 0.1081], ["Ga", 0.6667, 0.3333, 0.1081], ["Ga", 0.8333, 0.6667, 0.1081], ["Ga", 0.8333, 0.1667, 0.1081], ["N", 0.1667, 0.6667, 0.1215], ["N", 0.3333, 1.0, 0.1215], ["N", 0.1667, 0.1667, 0.1215], ["N", 0.3333, 0.5, 0.1215], ["N", 0.5, 0.8333, 0.1215], ["N", 0.5, 0.3333, 0.1215], ["N", 0.6667, 0.6667, 0.1215], ["N", 0.8333, 1.0, 0.1215], ["N", 0.6667, 0.1667, 0.1215], ["N", 0.8333, 0.5, 0.1215], ["N", 0.0, 0.8333, 0.1215], ["N", 1.0, 0.3333, 0.1215], ["Ga", 0.1667, 0.6667, 0.1622], ["Ga", 0.3333, 1.0, 0.1622], ["Ga", 0.1667, 0.1667, 0.1622], ["Ga", 0.3333, 0.5, 0.1622], ["Ga", 0.5, 0.8333, 0.1622], ["Ga", 0.5, 0.3333, 0.1622], ["Ga", 0.6667, 0.6667, 0.1622], ["Ga", 0.8333, 1.0, 0.1622], ["Ga", 0.6667, 0.1667, 0.1622], ["Ga", 0.8333, 0.5, 0.1622], ["Ga", 0.0, 0.8333, 0.1622], ["Ga", 1.0, 0.3333, 0.1622], ["N", 0.0, 0.5, 0.1756], ["N", 0.1667, 0.8333, 0.1756], ["N", 0.0, 0.0, 0.1756], ["N", 0.1667, 0.3333, 0.1756], ["N", 0.3333, 0.6667, 0.1756], ["N", 0.3333, 0.1667, 0.1756], ["N", 0.5, 0.5, 0.1756], ["N", 0.6667, 0.8333, 0.1756], ["N", 0.5, 0.0, 0.1756], ["N", 0.6667, 0.3333, 0.1756], ["N", 0.8333, 0.6667, 0.1756], ["N", 0.8333, 0.1667, 0.1756], ["Ga", 0.0, 0.5, 0.2163], ["Ga", 0.1667, 0.8333, 0.2163], ["Ga", 0.0, 0.0, 0.2163], ["Ga", 0.1667, 0.3333, 0.2163], ["Ga", 0.3333, 0.6667, 0.2163], ["Ga", 0.3333, 0.1667, 0.2163], ["Ga", 0.5, 0.5, 0.2163], ["Ga", 0.6667, 0.8333, 0.2163], ["Ga", 0.5, 0.0, 0.2163], ["Ga", 0.6667, 0.3333, 0.2163], ["Ga", 0.8333, 0.6667, 0.2163], ["Ga", 0.8333, 0.1667, 0.2163], ["N", 0.1667, 0.6667, 0.2296], ["N", 0.3333, 1.0, 0.2296], ["N", 0.1667, 0.1667, 0.2296], ["N", 0.3333, 0.5, 0.2296], ["N", 0.5, 0.8333, 0.2296], ["N", 0.5, 0.3333, 0.2296], ["N", 0.6667, 0.6667, 0.2296], ["N", 0.8333, 1.0, 0.2296], ["N", 0.6667, 0.1667, 0.2296], ["N", 0.8333, 0.5, 0.2296], ["N", 0.0, 0.8333, 0.2296], ["N", 1.0, 0.3333, 0.2296], ["H", 0.3333, 1.0, 0.2509], ["H", 0.1667, 0.1667, 0.2509], ["H", 0.3333, 0.5, 0.2509], ["H", 0.5, 0.8333, 0.2509], ["H", 0.6667, 0.6667, 0.2509], ["H", 0.6667, 0.1667, 0.2509], ["H", 0.8333, 0.5, 0.2509], ["H", 0.0, 0.8333, 0.2509], ["H", 1.0, 0.3333, 0.2509], ["O", 0.1731, 0.8428, 0.624], ["O", 0.9007, 0.8986, 0.7814], ["O", 0.3272, 0.4491, 0.8515], ["O", 0.3909, 0.8789, 0.6777], ["O", 0.2369, 0.3262, 0.7329], ["O", 0.7343, 0.5973, 0.779], ["O", 0.0797, 0.2619, 0.6785], ["O", 0.8331, 0.2155, 0.9629], ["O", 0.5912, 0.7874, 0.9043], ["La", 0.7877, 0.274, 0.8809], ["In", 0.7704, 0.4831, 0.8228], ["O", 0.0009, 0.99, 0.6195], ["La", 0.3401, 0.7388, 0.7842], ["O", 0.3386, 0.6682, 0.9592], ["O", 0.0493, 0.2084, 0.809], ["In", 0.9472, 0.3299, 0.802], ["O", 0.0979, 0.5365, 0.688], ["In", 0.1653, 0.0107, 0.9403], ["In", 0.329, 0.0078, 0.6484], ["O", 0.6719, 0.3524, 0.6235], ["O", 0.3257, 0.6621, 0.621], ["O", 0.8183, 0.4034, 0.715], ["In", 0.7816, 0.485, 0.7496], ["La", 0.1719, 0.5677, 0.8547], ["In", 0.2885, 0.0211, 0.8122], ["O", 0.1573, 0.8434, 0.9611], ["O", 0.967, 0.6937, 0.7429], ["O", 0.6363, 0.7412, 0.7308], ["O", 0.9735, 0.7135, 0.6812], ["In", 0.7785, 0.9463, 0.8865], ["O", 0.381, 0.9069, 0.9222], ["In", 0.5139, 0.8324, 0.7114], ["O", 0.598, 0.4485, 0.8444], ["La", 0.8758, 0.4996, 0.6596], ["In", 0.1885, 0.1635, 0.6971], ["O", 0.5121, 0.1834, 0.6694], ["O", 0.8422, 0.4331, 0.7868], ["O", 0.4624, 0.0424, 0.7807], ["In", 0.6634, 0.7392, 0.7747], ["O", 0.991, 0.9999, 0.9597], ["O", 0.9083, 0.6952, 0.8281], ["O", 0.9033, 0.145, 0.9027], ["In", 0.6598, 0.1734, 0.64], ["O", 0.8072, 0.1566, 0.6184], ["O", 0.6793, 0.8335, 0.9606], ["La", 0.9861, 0.3238, 0.7133], ["O", 0.5114, 0.4935, 0.9007], ["O", 0.3417, 0.1613, 0.9613], ["O", 0.4159, 0.1062, 0.8454], ["In", 0.839, 0.419, 0.9494], ["O", 0.2888, 0.1773, 0.7872], ["In", 0.6201, 0.9558, 0.8282], ["O", 0.2189, 0.0411, 0.7304], ["O", 0.9009, 0.2228, 0.7603], ["La", 0.473, 0.4862, 0.7126], ["O", 0.8422, 0.6222, 0.961], ["La", 0.1457, 0.677, 0.9282], ["La", 0.1723, 0.7624, 0.7064], ["In", 0.9443, 0.0023, 0.8208], ["O", 0.3531, 0.3445, 0.6776], ["O", 0.165, 0.9917, 0.6734], ["O", 0.7435, 0.1527, 0.8113], ["O", 0.7885, 0.2215, 0.6755], ["La", 0.0739, 0.1311, 0.7592], ["O", 0.463, 0.6036, 0.7899], ["In", 0.395, 0.1424, 0.7538], ["O", 0.9045, 0.4645, 0.9091], ["O", 0.1492, 0.7547, 0.8766], ["O", 0.5095, 0.5231, 0.9611], ["O", 0.2426, 0.0864, 0.9023], ["In", 0.475, 0.8152, 0.6443], ["O", 0.5436, 0.0128, 0.9655], ["In", 0.678, 0.0933, 0.7693], ["O", 0.9731, 0.0536, 0.7168], ["La", 0.4115, 0.2711, 0.8757], ["O", 0.6092, 0.0437, 0.7271], ["O", 0.3364, 0.7376, 0.7362], ["O", 0.1519, 0.3059, 0.9605], ["La", 0.4024, 0.9412, 0.8765], ["O", 0.8329, 0.6652, 0.6247], ["In", 0.9696, 0.7464, 0.7855], ["O", 0.1274, 0.2955, 0.6212], ["In", 0.496, 0.1362, 0.9408], ["O", 0.4155, 0.7831, 0.8394], ["In", 0.6663, 0.6785, 0.6477], ["O", 0.562, 0.2052, 0.9003], ["O", 0.0097, 0.4925, 0.6252], ["In", 0.0085, 0.8129, 0.8638], ["O", 0.9156, 0.4174, 0.8428], ["La", 0.3054, 0.3923, 0.8058], ["O", 0.4904, 0.9938, 0.6227], ["O", 0.2457, 0.5739, 0.9], ["In", 0.4935, 0.3487, 0.6469], ["In", 0.6343, 0.218, 0.7045], ["O", 0.7594, 0.8841, 0.8424], ["O", 0.4981, 0.513, 0.624], ["In", 0.0046, 0.8423, 0.6449], ["La", 0.9238, 0.0965, 0.6483], ["O", 0.6521, 0.0298, 0.8698], ["O", 0.832, 0.8571, 0.6677], ["O", 0.6087, 0.8901, 0.7855], ["O", 0.5008, 0.6954, 0.6778], ["La", 0.5471, 0.6291, 0.8617], ["O", 0.863, 0.8094, 0.8918], ["O", 0.1658, 0.5055, 0.8042], ["O", 0.6457, 0.5179, 0.6765], ["O", 0.3569, 0.1746, 0.6226], ["O", 0.1085, 0.9917, 0.8385], ["In", 0.5147, 0.8443, 0.9412], ["La", 0.7049, 0.6653, 0.9327], ["La", 0.2144, 0.4713, 0.6507], ["O", 0.1802, 0.8238, 0.7947], ["O", 0.6542, 0.8369, 0.6239], ["O", 0.0388, 0.5151, 0.9644], ["La", 0.8712, 0.818, 0.7115], ["In", 0.9593, 0.1584, 0.9437], ["O", 0.556, 0.3204, 0.7347], ["La", 0.3264, 0.4705, 0.9323], ["O", 0.6399, 0.3193, 0.9632]]}, "definitions": "The barrier for holes is the channel's valence edge less the insulator's, and that for electrons is the insulator's conduction edge less the channel's. By our own rule, the glass's valence edge passes over one filled level for every 20 anions, which in oxides usually puts it 0.2 to 0.7 eV under the highest, and with nitrogen can put it further. Its conduction edge passes over up to as many empty levels that are spread over fewer than ten atoms.", "run_times": ["r²SCAN and HSE06 on the channel's crystal (4 atoms): 11 s on 16 vCPUs (Intel Xeon).", "melt, quench and vibrations of the glass with PET-MAD, 6 runs (105 atoms): 1,956 to 1,993 s each on 4 vCPUs (AMD EPYC).", "r²SCAN relaxation of the glass in the DFT code, 6 runs (105 atoms): 412 to 1,468 s each on 16 vCPUs (Intel Xeon).", "levels of the glass in the DFT code, once with HSE06 and twice with dielectric-dependent PBE0, 6 runs (105 atoms): 427 to 1,311 s each on 16 vCPUs (Intel Xeon).", "melt and quench of the insulator on the channel with PET-MAD, 10 runs (287 atoms): 978 to 1,679 s each on 16 vCPUs (AMD EPYC).", "r²SCAN relaxation of the stack in the DFT code, 10 runs (377 atoms): 494 to 1,819 s each on 16 vCPUs (Intel Xeon)."]}